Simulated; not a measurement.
{"formula": "Sr2Cu2TeO6Br2", "space_group": "P2_1/c", "property": "magnetic ground state among collinear orders", "method": {"name": "r²SCAN", "program": "dft", "known_error": "On insulators without a U in our tests, it told rightly whether a magnet has a net moment or is an antiferromagnet in 124 of 135, missed measured ordered moments by 0.4 μB on average, and gave an order to 9 of 22 that really have none. Its competing phases and elements may have used one too. Put on one zero, their energies agreed within 0.13 meV per atom in nine of ten, but about one magnetic run in fifty ended in another state."}, "notes": ["The moments are spins alone, and a site's is that within a sphere whose radius is about 0.4 of its atom's shortest bond.", "A label such as O2 counts that element's sites, in the structure's order.", "The values with spin–orbit coupling rest on a further run, with no atom moved and the spins started along c. All the others leave it out."], "caution": "Some of these results are doubtful; see the notes after them.", "structure": {"cell": {"a": 9.493, "b": 5.204, "c": 9.384, "beta": 95.14}, "sites": [["Sr", "4e", 0.2758, 0.1025, 0.6829], ["Cu", "4e", 0.0801, 0.5174, 0.8648], ["Te", "2a", 0, 0, 0], ["Br", "4e", 0.3885, 0.6122, 0.8367], ["O", "4e", 0.033, 0.164, 0.187], ["O", "4e", 0.1169, 0.7045, 0.0452], ["O", "4e", 0.1614, 0.1903, 0.9422]], "relaxed_in": "r²SCAN", "starting_structure": "a measured one from the Crystallography Open Database"}, "values": {"magnetic_order": "antiferromagnetic", "kind_of_order_is_decided_in_this_method": true, "net_moment_μB_per_formula_unit": 0.0, "site_moments_μB": {"Cu": [0.63, -0.63], "O2": [0.08, -0.08], "O3": [0.09, -0.09]}, "with_spin_orbit": {"sizes_of_spin_moments_μB": {"Cu": 0.62}}, "without_it_on_the_same_k_points": {"sizes_of_spin_moments_μB": {"Cu": 0.63}}, "list_of_orders": [{"order": "the ground state's order (spins opposed in all of the Cu–Cu pairs at 3.09 Å, all at 3.60 Å, all at 6.88 Å and all at 8.20 Å)", "energy_meV_per_magnetic_atom": -36}, {"order": "spins opposed in all of the Cu–Cu pairs at 3.09 Å, all at 3.60 Å, all at 6.88 Å and none at 8.20 Å", "energy_meV_per_magnetic_atom": -36}, {"order": "spins opposed in none of the Cu–Cu pairs at 3.09 Å, all at 3.60 Å, none at 6.88 Å and all at 8.20 Å", "energy_meV_per_magnetic_atom": -23}, {"order": "spins opposed in none of the Cu–Cu pairs at 3.09 Å, all at 3.60 Å, none at 6.88 Å and none at 8.20 Å", "energy_meV_per_magnetic_atom": -23}, {"order": "parallel spins", "energy_meV_per_magnetic_atom": 0}]}, "ground_state": {"method": "r²SCAN", "program": "dft", "energy_above_hull_meV_per_atom": 0}, "notes_on_the_results": {"notes": ["By their coarse meshes of k-points, the list's energies can be several meV off.", "Spins are opposed in all of the Cu–Cu pairs at 3.08 Å and in all at 3.62 Å. The spins form alternating (001) layers, 2.1 to 2.5 Å apart.", "This is the lowest state found from 16 collinear starts. The list's distances and energies, per Cu, are from rougher runs with fewer k-points, on the structure relaxed from parallel spins. With the two compared states relaxed and with the full k-points, this state lies 40 meV per Cu below parallel spins. The list leaves out further states, from −22 up.", "Without a U, the gap in r²SCAN of a compound with moments on an open d shell can be several times too narrow."]}}